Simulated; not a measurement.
{"formula": "Ca2RhSnO6", "space_group": "P2_1/c", "property": "phonon spectrum", "method": {"name": "harmonic phonons by finite displacements in r²SCAN", "program": "The DFT code for the forces and phonopy 4.13 for the interpolation, with our own scripts for the force constants and sums", "known_error": "In our tests of r²SCAN on magnetic insulators, mostly with a U, the highest optical frequency at Γ, without any longitudinal shift, was typically 1% from the measured one and at worst 35% (17 crystals), and the entropy, which lacks the spins' part, up to 22% too low (4)."}, "notes": ["The force constants are from frozen waves at 8 distinct wavevectors, on a superlattice that is at least 10 Å across.", "The sums over the modes are given whether or not the crystal survives to each temperature, and leave out anharmonicity, thermal expansion and the spins' part.", "An instability between the calculated wavevectors could be missed, as could a weak one to a uniform strain.", "The Debye temperature is that of a Debye spectrum with the same mean frequency, and can lie far from the usual one, which rests on the sound waves.", "The dispersion's lines are in the reciprocal axes of the conventional cell, and run from Γ up to the wave that doubles the primitive cell. A point with * is interpolated, which is least sure for the lowest branches, and can make a real mode imaginary. Without the LO–TO splitting, its longitudinal modes may be too low at ζ = 0, and any interpolated point is less sure.", "Wavevectors q are in the reciprocal axes of the conventional cell.", "The values leave out spin–orbit coupling.", "The remaining notes are on the crystal's structure and ground state.", "The magnetic orders were compared without spin–orbit coupling, which is strong on Rh, and can change which is lowest.", "r²SCAN can choose the wrong magnetic order, or give one to a crystal that really has none."], "caution": "Some of these results are doubtful; see the notes after them.", "values": {"has_imaginary_modes": false, "highest_frequency_cm-1": 703, "optical_frequencies_at_gamma_cm-1": [110, 124, 143, 161, 163, 170, 171, 175, 180, 181, 185, 191, 207, 216, 217, 226, 226, 239, 246, 254, 258, 263, 269, 273, 284, 289, 290, 296, 318, 322, 344, 361, 364, 375, 389, 417, 432, 434, 435, 437, 442, 445, 449, 462, 478, 518, 533, 540, 562, 570, 574, 591, 594, 594, 596, 682, 703], "frequencies_at_zone_boundary_cm-1": {"q = (0, 0, 1/2)": [72, 72, 82, 82, 139, 139, 145, 145, 169, 169, 188, 188, 192, 192, 197, 197, 213, 213, 221, 221, 235, 235, 245, 245, 271, 271, 284, 284, 300, 300, 305, 305, 328, 328, 370, 370, 380, 380, 421, 421, 431, 431, 447, 447, 455, 455, 464, 464, 525, 525, 550, 550, 567, 567, 592, 592, 612, 612, 697, 697], "q = (1/2, 0, 1/2)": [96, 96, 108, 108, 134, 134, 143, 143, 156, 156, 161, 161, 193, 193, 209, 209, 213, 213, 226, 226, 231, 231, 251, 251, 263, 263, 279, 279, 287, 287, 303, 303, 347, 347, 366, 366, 383, 383, 409, 409, 420, 420, 440, 440, 469, 469, 480, 480, 523, 523, 538, 538, 574, 574, 594, 594, 624, 624, 695, 695], "q = (1/2, 0, 0)": [100, 101, 115, 124, 125, 131, 138, 143, 144, 153, 167, 168, 196, 202, 207, 208, 214, 217, 228, 229, 231, 234, 251, 251, 255, 266, 266, 273, 287, 299, 308, 317, 327, 330, 365, 378, 381, 389, 405, 413, 421, 426, 442, 447, 452, 467, 481, 483, 517, 522, 528, 533, 567, 574, 586, 611, 625, 636, 698, 699], "q = (0, 1/2, 0)": [101, 101, 109, 109, 138, 138, 145, 145, 147, 147, 180, 180, 188, 188, 201, 201, 204, 204, 214, 214, 243, 243, 248, 248, 265, 265, 277, 277, 296, 296, 315, 315, 332, 332, 370, 370, 391, 391, 422, 422, 436, 436, 441, 441, 446, 446, 480, 480, 518, 518, 530, 530, 578, 578, 596, 596, 617, 617, 695, 695], "q = (0, 1/2, 1/2)": [102, 102, 118, 118, 122, 122, 141, 141, 143, 143, 179, 179, 190, 190, 219, 219, 220, 220, 233, 233, 234, 234, 243, 243, 252, 252, 274, 274, 288, 288, 325, 325, 330, 330, 374, 374, 388, 388, 421, 421, 422, 422, 449, 449, 450, 450, 475, 475, 517, 517, 524, 524, 582, 582, 592, 592, 626, 626, 699, 699], "q = (1/2, 1/2, 1/2)": [102, 102, 108, 108, 147, 147, 151, 151, 156, 156, 162, 162, 170, 170, 201, 201, 204, 204, 220, 220, 221, 221, 232, 232, 247, 247, 284, 284, 320, 320, 323, 323, 345, 345, 380, 380, 385, 385, 393, 393, 429, 429, 449, 449, 469, 469, 474, 474, 523, 523, 572, 572, 577, 577, 591, 591, 593, 593, 683, 683], "q = (1/2, 1/2, 0)": [111, 111, 118, 118, 136, 136, 141, 141, 150, 150, 158, 158, 172, 172, 188, 188, 208, 208, 218, 218, 235, 235, 240, 240, 271, 271, 283, 283, 316, 316, 323, 323, 338, 338, 365, 365, 385, 385, 397, 397, 431, 431, 444, 444, 466, 466, 481, 481, 519, 519, 559, 559, 572, 572, 592, 592, 611, 611, 686, 686]}, "dispersion_cm-1": {"(ζ, 0, 0)": {"ζ = 0": [0, 0, 0, 110, 124, 143, 161, 163, 170, 171, 175, 180, 181, 185, 191, 207, 216, 217, 226, 226, 239, 246, 254, 258, 263, 269, 273, 284, 289, 290, 296, 318, 322, 344, 361, 364, 375, 389, 417, 432, 434, 435, 437, 442, 445, 449, 462, 478, 518, 533, 540, 562, 570, 574, 591, 594, 595, 596, 682, 703], "ζ = 1/4*": [70, 72, 103, 115, 123, 132, 148, 149, 154, 162, 173, 174, 180, 196, 197, 203, 210, 218, 227, 228, 238, 238, 254, 258, 262, 268, 279, 283, 285, 291, 299, 314, 321, 346, 366, 372, 375, 381, 414, 419, 425, 427, 438, 445, 450, 469, 469, 481, 523, 527, 528, 549, 562, 573, 591, 603, 612, 616, 692, 701], "ζ = 1/2": [100, 101, 115, 124, 125, 131, 138, 143, 144, 153, 167, 168, 196, 202, 207, 208, 214, 217, 228, 229, 231, 234, 251, 251, 255, 266, 266, 273, 287, 299, 308, 317, 327, 330, 365, 378, 381, 389, 405, 413, 421, 426, 442, 447, 452, 467, 481, 483, 517, 522, 528, 533, 567, 574, 586, 611, 625, 636, 698, 699]}, "(0, ζ, 0)": {"ζ = 0": [0, 0, 0, 110, 124, 143, 161, 163, 170, 171, 175, 180, 181, 185, 191, 207, 216, 217, 226, 226, 239, 246, 254, 258, 263, 269, 273, 284, 289, 290, 296, 318, 322, 344, 361, 364, 375, 389, 417, 432, 434, 435, 437, 442, 445, 449, 462, 478, 518, 533, 540, 562, 570, 574, 591, 594, 595, 596, 682, 703], "ζ = 1/4*": [56, 58, 102, 124, 125, 130, 147, 154, 161, 163, 172, 181, 185, 188, 190, 200, 209, 218, 223, 225, 232, 238, 253, 256, 259, 275, 281, 291, 291, 297, 304, 309, 317, 342, 362, 370, 382, 399, 414, 427, 429, 436, 438, 440, 447, 449, 472, 481, 517, 528, 529, 547, 578, 580, 593, 595, 599, 608, 689, 700], "ζ = 1/2": [101, 101, 109, 109, 138, 138, 145, 145, 147, 147, 180, 180, 188, 188, 201, 201, 204, 204, 214, 214, 243, 243, 248, 248, 265, 265, 277, 277, 296, 296, 315, 315, 332, 332, 370, 370, 391, 391, 422, 422, 436, 436, 441, 441, 446, 446, 480, 480, 518, 518, 530, 530, 578, 578, 596, 596, 617, 617, 695, 695]}, "(0, 0, ζ)": {"ζ = 0": [0, 0, 0, 110, 124, 143, 161, 163, 170, 171, 175, 180, 181, 185, 191, 207, 216, 217, 226, 226, 239, 246, 254, 258, 263, 269, 273, 284, 289, 290, 296, 318, 322, 344, 361, 364, 375, 389, 417, 432, 434, 435, 437, 442, 445, 449, 462, 478, 518, 533, 540, 562, 570, 574, 591, 594, 595, 596, 682, 703], "ζ = 1/4*": [37, 42, 77, 100, 112, 139, 156, 164, 171, 177, 179, 180, 186, 192, 199, 203, 203, 210, 221, 229, 237, 240, 247, 258, 264, 270, 282, 284, 292, 293, 305, 314, 319, 339, 364, 369, 374, 386, 418, 427, 431, 432, 443, 447, 449, 451, 460, 475, 522, 534, 534, 564, 566, 570, 591, 595, 603, 603, 688, 702], "ζ = 1/2": [72, 72, 82, 82, 139, 139, 145, 145, 169, 169, 188, 188, 192, 192, 197, 197, 213, 213, 221, 221, 235, 235, 245, 245, 271, 271, 284, 284, 300, 300, 305, 305, 328, 328, 370, 370, 380, 380, 421, 421, 431, 431, 447, 447, 455, 455, 464, 464, 525, 525, 550, 550, 567, 567, 592, 592, 612, 612, 697, 697]}}, "density_of_states": {"bin_width_cm-1": 40, "percent_of_modes": [0, 1, 5, 9, 10, 11, 9, 8, 4, 7, 7, 8, 2, 6, 7, 3, 0, 3]}, "mean_frequency_cm-1": 337, "mean_frequency_by_element_cm-1": {"Ca": 215, "Rh": 259, "Sn": 207, "O": 412}, "debye_temperature_of_the_mean_frequency_K": 646, "widest_gap_cm-1": 46, "branch_groups": [{"branches": 48, "range_cm-1": [0, 485], "kinetic_energy_percent": {"O": 51, "Ca": 25, "Sn": 12, "Rh": 12}}, {"branches": 10, "range_cm-1": [517, 636], "kinetic_energy_percent": {"O": 95}}, {"branches": 2, "range_cm-1": [682, 703], "kinetic_energy_percent": {"O": 96}}], "zero_point_energy_meV_per_atom": 62.7, "vibrational_free_energy_meV_per_atom": {"50 K": 63, "100 K": 61, "200 K": 53, "298 K": 37, "600 K": -49, "1000 K": -219}, "vibrational_entropy_J_per_K_mol_atoms": {"50 K": 0.8, "100 K": 4.0, "200 K": 12.1, "298 K": 19.2, "600 K": 34.5, "1000 K": 46.7}, "isochoric_heat_capacity_J_per_K_mol_atoms": {"50 K": 2.2, "100 K": 7.7, "200 K": 15.7, "298 K": 19.7, "600 K": 23.4, "1000 K": 24.4}, "isochoric_specific_heat_at_298_K_J_per_g_K": 0.494, "mean_on_site_force_constant_N_per_m": {"Ca": 125, "Rh": 513, "Sn": 378, "O": 183}, "rms_displacement_along_one_axis_at_298_K_Å": {"Ca": 0.08, "Rh": 0.051, "Sn": 0.056, "O": 0.08}, "rms_displacement_along_one_axis_at_0_K_Å": {"Ca": 0.048, "Rh": 0.029, "Sn": 0.03, "O": 0.056}, "rms_displacement_by_axis_at_298_K_Å": {"Ca": {"a": 0.08, "b": 0.075, "c": 0.084}, "Rh": {"a": 0.052, "b": 0.05, "c": 0.051}, "Sn": {"a": 0.056, "b": 0.055, "c": 0.057}, "O": {"a": 0.078, "b": 0.08, "c": 0.082}}}, "structure": {"cell": {"a": 5.423, "b": 5.648, "c": 9.408, "beta": 124.58}, "sites": [["Ca", "4e", 0.2336, 0.0575, 0.7497], ["Rh", "2a", 0, 0, 0], ["Sn", "2d", 0.5, 0, 0.5], ["O", "4e", 0.1412, 0.2006, 0.4458], ["O", "4e", 0.2471, 0.6965, 0.449], ["O", "4e", 0.3461, 0.037, 0.2444]], "relaxed_in": "r²SCAN", "starting_structure": "a calculated one from the Alexandria database"}, "ground_state": {"method": "r²SCAN", "program": "dft", "energy_above_hull_meV_per_atom": 51, "magnetic_order": "antiferromagnetic"}, "notes_on_the_results": {"notes": ["With so small a gap the electrons are smeared by 0.15 eV, as a metal's are, which can put some of them across it.", "The band gap in r²SCAN is too small for Born charges, so the LO–TO splitting is left out near Γ, and the top of each band of modes may be too low. So may the highest frequency, and any gap between the bands may be too wide or not be real.", "The zone's boundary is listed only where a wave doubles the cell. The softest mode there has 34% of its kinetic energy on Sn, 24% on O, 23% on Rh and 20% on Ca, and moves the atoms mostly along a.", "The forces are those of its calculated antiferromagnetic order at 0 K.", "The remaining notes are on the crystal's structure and ground state.", "The ground state's band edges weren't searched for again with spin–orbit coupling, so its gap with that may be too wide.", "Without a U, the gap in r²SCAN of a compound with moments on an open d shell can be several times too narrow."]}, "run_times": {"this_property": ["r²SCAN single point, 146 runs (spin-polarised): from 31 s (40 atoms, 96 k-points) to 6.1 min (80 atoms, 48 k-points) on 16 vCPUs, summing to 5.7 h.", "phonopy, phonon spectrum and thermal properties from given force constants (20 atoms): 2 s on 4 vCPUs (Intel Xeon).", "phonopy, phonon density of states from given force constants (20 atoms): 2 s on 4 vCPUs (Intel Xeon).", "phonopy, phonon dispersion from given force constants (20 atoms): 1 s on 4 vCPUs (Intel Xeon).", "Together these used 92 vCPU-hours."]}}